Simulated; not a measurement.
{"formula": "V4Cr2Ga3N3", "space_group": "C2/c", "property": "relaxed structure and formation energy", "method": {"name": "r²SCAN", "program": "dft", "known_error": "On magnetic metals in our tests, it missed measured formation enthalpies by 0.08 eV per atom and volumes by 2% on average. Its competing phases and elements may have used any of our builds. Put on one zero, their energies agreed within 0.13 meV per atom in nine of ten, but about one magnetic run in fifty ended in another state."}, "notes": ["A learned potential took the relaxation's first steps, and DFT finished it. No distortion of lower symmetry was looked for, except any that an order of spins or orbitals brings, so the crystal may be unstable against one.", "The hull is built from a list of measured and predicted phases of these elements, in the same method. Most of those were relaxed by a learned potential and then loosely by DFT, which in a few left the potential's cell as it was.", "In our tests the cohesive energies of 22 transition metals missed by 0.4 eV per atom on average, and a compound carries its elements' errors in proportion.", "The states at the Fermi level are averaged over about 0.1 eV.", "A label such as V1 counts that element's sites, in the structure's order.", "Our list of phases has no other structure of this formula, so none was compared.", "r²SCAN can give a metal moments that are too large, or that the real one lacks, and can choose the wrong order."], "structure": {"cell": {"a": 8.72, "b": 5.021, "c": 13.114, "beta": 102.83}, "sites": [["V", "8f", 0.1108, 0.0856, 0.0833], ["V", "8f", 0.2235, 0.0827, 0.4165], ["Cr", "8f", 0.0529, 0.4161, 0.9077], ["Ga", "4e", 0, 0.9235, 0.25], ["Ga", "8f", 0.1696, 0.4135, 0.2497], ["N", "4c", 0.25, 0.25, 0], ["N", "8f", 0.0827, 0.2522, 0.4999]], "relaxed_in": "r²SCAN", "before_relaxation": {"source": "a calculated one from the Open Quantum Materials Database", "space_group": "C2/c", "cell": {"a": 8.703, "b": 5.011, "c": 13.031, "beta": 102.89}, "sites": [["V", "8f", 0.1112, 0.0855, 0.0843], ["V", "8f", 0.223, 0.082, 0.4155], ["Cr", "8f", 0.0533, 0.4169, 0.9121], ["Ga", "4e", 0, 0.9113, 0.25], ["Ga", "8f", 0.1644, 0.4186, 0.2503], ["N", "4c", 0.25, 0.25, 0], ["N", "8f", 0.0832, 0.2511, 0.5]]}}, "values": {"formation_energy_eV_per_atom": -0.726, "energy_above_hull_meV_per_atom": 57, "cohesive_energy_eV_per_atom": 4.77, "band_gap_eV": 0.0, "states_at_fermi_level_per_eV_per_atom": 0.59, "unenhanced_sommerfeld_coefficient_mJ_per_K2_per_mol_of_atoms": 1.39, "density_g_per_cm3": 6.63, "volume_Å3_per_atom": 11.66, "magnetic_order": "ferrimagnetic", "kind_of_order_is_decided_in_this_method": true, "net_moment_μB_per_formula_unit": 2.63, "dimensions_of_bonding": 3, "is_polar": false, "nearest_neighbours_Å": {"V–N": 1.98, "Cr–N": 2.04, "Cr–Ga": 2.64}, "neighbours": {"V1 and V2": "3 N at 1.98 to 2.01 Å, 3 Ga at 2.69 to 2.71 Å, 5 V at 2.72 to 2.92 Å and 4 Cr at 2.79 to 2.91 Å", "Cr": "3 N (2 at 2.04 and 1 at 2.05 Å), 3 Ga at 2.64 Å, 8 V at 2.79 to 2.91 Å and 1 Cr at 2.90 Å", "Ga1 and Ga2": "2 Cr at 2.64 Å, 4 V at 2.69 to 2.71 Å and 6 Ga at 2.87 to 2.96 Å [anticuboctahedron]", "N1 and N2": "4 V at 1.98 to 2.01 Å and 2 Cr at 2.04 to 2.05 Å [NV₄Cr₂ octahedron, angles 86 to 94°]"}, "lowest_mixture_of_other_formulas": [{"formula": "VN", "space_group": "P-6m2", "share_of_atoms": 0.4, "formation_energy_eV_per_atom": -1.355, "structure_is_from": "the Materials Project"}, {"formula": "CrGa", "space_group": "P4/mmm", "share_of_atoms": 0.333, "formation_energy_eV_per_atom": -0.126, "structure_is_by_analogy": true}, {"formula": "V2N", "space_group": "P-31m", "share_of_atoms": 0.15, "formation_energy_eV_per_atom": -1.094, "structure_is_from": "the Materials Project"}, {"formula": "V2Ga5", "space_group": "P4/mbm", "share_of_atoms": 0.117, "formation_energy_eV_per_atom": -0.305, "structure_is_from": "the Materials Project"}], "energy_above_that_mixture_meV_per_atom": 57}, "notes_on_the_results": {"notes": ["Through its 3 N, each V shares edges with 2 V and 1 Cr, and corners with 5 V (V–N–V 93 to 180°) and 4 Cr. Through its 3 N, Cr shares edges with 2 V and 1 Cr, and corners with 8 V and 1 Cr (Cr–N–Cr 180°). That count leaves out Ga.", "The formation energy is relative to bcc V, antiferromagnetic bcc Cr, α-Ga and N₂ molecules."]}, "run_times": {"relaxation_and_ground_state": ["The learned potential PET-OMat, first guess at the structure, which DFT may not use (24 atoms): 8 s on 4 vCPUs (AMD EPYC).", "r²SCAN single point (24 atoms, 36 k-points, spin-polarised): 2.0 min on 4 vCPUs (Intel Xeon).", "r²SCAN single point (24 atoms, 120 k-points, spin-polarised, light settings): 91 s on 16 vCPUs (Intel Xeon).", "r²SCAN relaxation, 4 runs (spin-polarised): from 1.7 min (24 atoms, 180 k-points, 7 steps) to 3.4 min (48 atoms, 80 k-points, 8 steps) on 16 vCPUs (Intel Xeon), summing to 11 min.", "r²SCAN single point, 17 runs: from 12 s (24 atoms, 120 k-points, light settings) to 3.2 min (48 atoms, 60 k-points, spin-polarised, light settings) on 16 vCPUs, summing to 23 min.", "r²SCAN single point with band energies (24 atoms, 300 k-points, bands at 265 k-points, spin-polarised): 2.3 min on 16 vCPUs (Intel Xeon).", "Together these used 10 vCPU-hours."]}}